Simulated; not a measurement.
{"formula": "C2H9FeNO7P2", "space_group": "P-1", "property": "magnetic ordering temperature, exchange couplings and magnons", "method": {"name": "r²SCAN+U+rVV10 (U = 2.5 eV on Fe) fit to collinear orders' energies, with a classical Monte Carlo", "program": "The DFT code and UppASD 6.0.2", "known_error": "On oxides and fluorides with a U it was mostly too low, and came within a quarter of the measured ordering temperature for 7 of 9 in our first test but only 1 of 11 in a second, where it gave 0.1 to 2 times the measured one, and it was far too high for a ferromagnetic iodide."}, "notes": ["These values belong to the calculated collinear order, which may well not be the real one, and another order would have others.", "The couplings are from the energies of collinear orders, with the relaxed crystal held. 13 runs were made, in cells of up to 88 atoms. The k-meshes have 12 to 24 points.", "The model leaves out anisotropy, which can hold a collinear order against a small gain.", "The Curie–Weiss temperature is much rougher than an ordering temperature, and can have the wrong sign where couplings compete.", "A coupling's neighbours are the number of such pairs that an atom of its first site has, on average.", "With the same couplings, quantum spins S would have mean-field and Curie–Weiss temperatures (S + 1)/S times as large as these classical ones.", "With a U the couplings and magnons may still be too strong. Classical spins order too low, which can hide that in the temperature.", "The remaining notes are on the crystal's structure and ground state.", "In our tests on oxides, the gap in r²SCAN with a U missed measured ones by 0.5 eV on average, and was about as often too wide as too narrow.", "r²SCAN+U+rVV10 can choose the wrong magnetic order, or give one to a crystal that really has none."], "caution": "Some of these results are doubtful; see the notes after them.", "structure": {"cell": {"a": 5.504, "b": 7.668, "c": 9.876, "alpha": 71.61, "beta": 82.67, "gamma": 87.3}, "sites": [["N", "2i", 0.2052, 0.146, 0.3655], ["H", "2i", 0.0507, 0.1825, 0.3133], ["H", "2i", 0.125, 0.7977, 0.0589], ["H", "2i", 0.1587, 0.1246, 0.474], ["H", "2i", 0.2331, 0.8425, 0.8409], ["H", "2i", 0.2087, 0.3882, 0.0339], ["H", "2i", 0.2677, 0.1506, 0.0564], ["H", "2i", 0.2915, 0.0331, 0.3446], ["H", "2i", 0.3186, 0.2595, 0.3327], ["H", "2i", 0.4936, 0.3167, 0.9629], ["Fe", "2i", 0.1777, 0.6372, 0.3633], ["C", "2i", 0.1933, 0.3163, 0.843], ["C", "2i", 0.2973, 0.2903, 0.9833], ["P", "2i", 0.2763, 0.544, 0.7122], ["P", "2i", 0.2821, 0.14, 0.7552], ["O", "2i", 0.073, 0.6864, 0.137], ["O", "2i", 0.0978, 0.1586, 0.6487], ["O", "2i", 0.1245, 0.5573, 0.5893], ["O", "2i", 0.2023, 0.6928, 0.7804], ["O", "2i", 0.2357, 0.9514, 0.8805], ["O", "2i", 0.4481, 0.4618, 0.3303], ["O", "2i", 0.4519, 0.8464, 0.3072]], "relaxed_in": "r²SCAN+U+rVV10 (U = 2.5 eV on Fe)", "starting_structure": "a measured one from the Crystallography Open Database"}, "values": {"neel_temperature_K": null, "mean_field_temperature_K": 13, "curie_weiss_temperature_K": -1.6, "model_keeps_the_order": false, "magnon_bandwidth_meV": null, "mean_spins_with_what_they_induce_μB": {"Fe": 4.0}, "chief_couplings": [{"pair": "Fe–Fe", "distance_Å": 3.32, "neighbours": 1, "spins": "parallel", "J_meV": 1.48}, {"pair": "Fe–Fe", "distance_Å": 4.74, "neighbours": 1, "spins": "opposed", "J_meV": -0.02}, {"pair": "Fe–Fe", "distance_Å": 5.5, "neighbours": 2, "spins": "opposed", "J_meV": -0.94}, {"pair": "Fe–Fe", "distance_Å": 7.01, "neighbours": 1, "spins": "parallel", "J_meV": 0.0}, {"pair": "Fe–Fe", "distance_Å": 7.98, "neighbours": 1, "spins": "opposed", "J_meV": -0.01}]}, "ground_state": {"method": "r²SCAN+U+rVV10", "program": "dft", "energy_above_hull_meV_per_atom": 90, "magnetic_order": "antiferromagnetic"}, "notes_on_the_results": {"notes": ["They are fitted to E = −Σ J e·e over pairs of unit vectors, so a positive J favours parallel spins. There are 5 couplings, out to 8.0 Å, which take in those of longer bonds. The fit misses the energies by 0.00 meV per spin, where those energies span 3.4 meV per spin.", "All of one atom's couplings add up to: Fe +3.38 meV. In such a sum each counts as positive where it favours this order. In the model, parallel spins lie 1.9 meV per spin above this order, with the structure held.", "Cooled in UppASD, the model ends in another collinear order, under 0.01 meV per spin below this order. That gain is 0.3% of the cooled state's energy. In that state the Fe–Fe pairs at 7.01 Å that are parallel in this order have a mean cosine of −1.00.", "In a classical Monte Carlo (UppASD) the cooled state orders at 1.7 K, against 13 K in mean field. Since that state isn't the collinear order that was calculated, only the mean-field figure, which is nearly the same for both, is given as a value. Its couplings of over a twentieth of the strongest join the spins only into chains. The Monte Carlo's figure then rests on what little holds the order together, and on the shape of the sample that was simulated, so it isn't given as a value. Whether and where the real crystal orders would also depend on quantum fluctuations and on the anisotropy, which is left out."]}, "run_times": {"this_property": ["r²SCAN+U+rVV10 single point, 13 runs (spin-polarised): from 15 s (88 atoms, 12 k-points) to 38 s (88 atoms, 16 k-points) on 16 vCPUs (AMD EPYC), summing to 6.1 min.", "UppASD, classical Heisenberg Monte Carlo temperature scan with the model's ground state (4 spins and 12 couplings per cell, supercells of some thousands of spins): 29 s on 16 vCPUs (AMD EPYC).", "Together these used 1.8 vCPU-hours."]}}